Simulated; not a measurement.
{"formula": "Ce3Co11B4", "space_group": "P6/mmm", "property": "phonon-limited electrical resistivity", "method": {"name": "An attempt at harmonic phonons and their coupling to each spin's electrons by linear response in PBEsol, without spin–orbit coupling", "program": "dft", "known_error": "It leaves out magnons and disorder of the spins, and in our tests it gave 0.24 to 0.79 times the measured resistivities of seven magnets that are ordered at 300 K, and Fe's current a polarisation of 21%, against 77% measured in a film (arXiv:2412.20531), but no crystal in those tests has f electrons among its bands."}, "notes": ["It's in PBEsol since we don't run r²SCAN's linear response on magnets.", "The remaining notes are on the crystal's structure and ground state.", "r²SCAN leaves the 4f electron of trivalent Ce at the Fermi level, which can make an insulator a metal. A partly filled 4f shell has several states in r²SCAN, and a calculation can end in one that is up to 0.1 eV per atom above the lowest. r²SCAN puts the magnetic metals Cr, Fe and Co too low in energy beside many of their compounds, so one that has been made can seem unstable, most of all where that element is among its competing phases.", "r²SCAN can give a metal moments that are too large, or that the real one lacks, and can choose the wrong order."], "caution": "Some of these results are doubtful; see the notes after them.", "values": {"resistivity_300K_microohm_cm": null}, "structure": {"cell": {"a": 5.082, "c": 9.59}, "sites": [["Ce", "1a", 0, 0, 0], ["Ce", "2e", 0, 0, 0.3415], ["Co", "2c", "1/3", "2/3", 0], ["Co", "3g", 0.5, 0, 0.5], ["Co", "6i", 0.5, 0, 0.2036], ["B", "4h", "1/3", "2/3", 0.3505]], "relaxed_in": "r²SCAN", "starting_structure": "a measured one from the Crystallography Open Database"}, "ground_state": {"method": "r²SCAN", "program": "dft", "energy_above_hull_meV_per_atom": 14, "magnetic_order": "ferrimagnetic", "kind_of_order_is_decided_in_this_method": false}, "notes_on_the_results": {"notes": ["No value is given. PBEsol loses or turns 52% of its moments, so the response would be of another state than the ground state's. Either state may be the real one. PBEsol treats the f electrons of Ce as ordinary band electrons, which is wrong where they are nearly localised.", "In PBEsol it has an imaginary harmonic phonon, of 8.2i meV at Γ. In this magnetic order the crystal may distort, or be held by its atoms' own motion, or the functional may be wrong. Over the two modes of that frequency, Co has 97% of the atoms' mean square displacement. That displacement is 87% in the plane of a and b and 13% along c. Of the mean square motion between Co and its nearest neighbours (Co and B), 6% is along the bonds and the rest across them. The run stops at the first phonon past about 2.5i meV, so any that it hadn't reached may be more strongly imaginary.", "The run wasn't on the structure given, but on the one to which it relaxes again in PBEsol.", "The remaining notes are on the crystal's structure and ground state.", "The magnetic order is undecided, since the lowest states are too close to rank with confidence."]}, "run_times": {"this_property": ["PBEsol single point, 2 runs (18 atoms, spin-polarised): 21 s (75 k-points) and 63 s (500 k-points) on 4 vCPUs (Intel Xeon).", "PBEsol relaxation (18 atoms, 256 k-points, spin-polarised, 7 steps): 39 s on 16 vCPUs (Intel Xeon).", "PBEsol DFPT electron–phonon coupling with its ground state and Boltzmann resistivity, stopped early after an imaginary phonon (18 atoms, 144 k-points, 18-point q-mesh, spin-polarised): 7.3 min on 60 vCPUs (Intel Xeon).", "Together these used 7.5 vCPU-hours."]}}